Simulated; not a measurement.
{"formula": "Sc5Mg3", "space_group": "P4/mmm", "property": "electric field gradients and quadrupole couplings", "method": {"name": "r²SCAN", "program": "dft", "known_error": "In our tests on 74 crystals, none a known magnet or with a U, 83 quadrupole couplings lay typically 10% from the measured ones, but small ones can be far off, and in four salts with nearly degenerate d orbitals Fe's Mössbauer splittings were mostly 1.6 to 3 times too large."}, "notes": ["The gradients are for atoms at rest. Vzz is the tensor's principal value of largest size. A coupling is the size of eQVzz/h, for the isotope's tabulated quadrupole moment Q (Stone, IAEA, INDC(NDS)-0833, 2021). A site's number counts its element's sites in the structure's order.", "The gradients are those of the magnetic state, whose order, uneven filling of the orbitals or slight distortion can give a site a gradient or an asymmetry that the structure's symmetry forbids. Where it makes a site's atoms differ, the largest is given. An NQR line leaves out the hyperfine field of that order, which would split it.", "The remaining notes are on the crystal's structure and ground state.", "r²SCAN can give a metal moments that are too large, or that the real one lacks, and can choose the wrong order."], "caution": "Some of these results are doubtful; see the notes after them.", "values": {"sites": {"Sc1": {"Vzz_1e21_V_per_m2": -0.24, "asymmetry": 0.0, "Vzz_axis": "along c", "isotope": "45Sc", "quadrupole_coupling_size_MHz": 1.29, "highest_NQR_line_MHz": 0.276}, "Sc2": {"Vzz_1e21_V_per_m2": 0.5, "asymmetry": 0.0, "Vzz_axis": "along c", "isotope": "45Sc", "quadrupole_coupling_size_MHz": 2.66, "highest_NQR_line_MHz": 0.569}, "Sc3": {"Vzz_1e21_V_per_m2": 0.52, "asymmetry": 0.0, "Vzz_axis": "along c", "isotope": "45Sc", "quadrupole_coupling_size_MHz": 2.75, "highest_NQR_line_MHz": 0.589}, "Mg1": {"Vzz_1e21_V_per_m2": -0.45, "asymmetry": 0.0, "isotope": "25Mg", "quadrupole_coupling_size_MHz": 2.18, "highest_NQR_line_MHz": 0.655}, "Mg2": {"Vzz_1e21_V_per_m2": -0.52, "asymmetry": 0.0, "isotope": "25Mg", "quadrupole_coupling_size_MHz": 2.48, "highest_NQR_line_MHz": 0.744}}}, "structure": {"cell": {"a": 3.296, "c": 17.644}, "sites": [["Sc", "1a", 0, 0, 0], ["Sc", "2g", 0, 0, 0.2494], ["Sc", "2h", 0.5, 0.5, 0.3744], ["Mg", "1b", 0, 0, 0.5], ["Mg", "2h", 0.5, 0.5, 0.1231]], "relaxed_in": "r²SCAN", "starting_structure": "a calculated one from the Alexandria database"}, "ground_state": {"method": "r²SCAN", "program": "dft", "energy_above_hull_meV_per_atom": 5, "magnetic_order": "antiferromagnetic", "kind_of_order_is_decided_in_this_method": false}, "notes_on_the_results": {"notes": ["At Mg1 and Mg2, a coarser mesh of k-points may change the gradient by up to a quarter, or by 0.04 × 10²¹ V/m² where it is small.", "The remaining notes are on the crystal's structure and ground state.", "The magnetic order is undecided, since the lowest states are too close to rank with confidence."]}, "run_times": {"this_property": ["r²SCAN single point with electric field gradients, 2 runs (16 atoms, spin-polarised): 32 s (242 k-points) and 50 s (484 k-points) on 16 vCPUs (AMD EPYC)."]}}